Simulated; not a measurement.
{"formula": "Fe2NiPdN", "space_group": "P4/mmm", "property": "magnetocrystalline anisotropy and orbital moments", "method": {"name": "r²SCAN with spin–orbit coupling, in the projected form, by second variation, summed by tetrahedra, without the spins' canting", "program": "dft", "known_error": "On 20 ferromagnetic metals in our tests, given their measured structures and orders, it had the measured easy direction for 16 and the anisotropy constant within a factor of two for 10, but another order can reverse its sign. r²SCAN has no unique form for spins that can tilt. On 60 random magnets with small cells, in the DFT code but with smearing, older PAW data and coarser k-meshes, the spin–orbit part in its multicollinear form, which we trust less, differed from the projected form's by a median of 21%, and had the other sign for 6."}, "notes": ["The anisotropy field is 2K/M, the magnetic hardness is √(K/μ₀M²), and the bound on the energy product is for a coercivity as large as that field.", "The anisotropy is for 0 K, and includes the dipolar energy. We haven't tested the orbital moments against measurements.", "The remaining notes are on the crystal's structure and ground state.", "r²SCAN can give a metal moments that are too large, or that the real one lacks, and can choose the wrong order."], "values": {"anisotropy_constant_MJ_per_m3": 1.21, "anisotropy_energy_meV_per_magnetic_atom": 0.21, "easy_axis": "c", "direction_is_clear_of_the_k_point_error": true, "anisotropy_field_T": 2.2, "magnetic_hardness_parameter": 0.89, "bound_on_the_energy_product_kJ_per_m3": 379, "spin_magnetisation_T": 1.38, "orbital_moments_μB": {"spins along c": {"Fe": 0.058, "Ni": 0.032, "Pd": 0.036, "N": 0.003}, "spins along a": {"Fe": 0.046, "Ni": 0.016, "Pd": 0.05, "N": 0.002}}}, "structure": {"cell": {"a": 3.862, "c": 3.766}, "sites": [["Fe", "2e", 0, 0.5, 0.5], ["Ni", "1a", 0, 0, 0], ["Pd", "1c", 0.5, 0.5, 0], ["N", "1b", 0, 0, 0.5]], "relaxed_in": "r²SCAN", "starting_structure": "a calculated one from the Alexandria database"}, "ground_state": {"method": "r²SCAN", "program": "dft", "energy_above_hull_meV_per_atom": 0, "magnetic_order": "ferromagnetic"}, "notes_on_the_results": {"notes": ["Spin–orbit coupling is added to the collinear state by second variation. In r²SCAN the spin moments within atomic spheres are Fe 2.80, Ni 0.36, Pd 0.39, N 0.04 μB. The magnetic atoms are taken to be those of Fe.", "The easy axis is c. Spins at right angles to it, along a, cost 0.212 meV per magnetic atom more, so K = 1.21 MJ/m³, to within about 0.09 from the k-points and how they are summed.", "In meV per magnetic atom, the energy along a less that along c is made of +0.256 from spin–orbit coupling in second variation with smearing, +0.002 from removing the smearing and −0.045 from the dipolar fields between the atoms (without a sample's shape). Half the change in each element's spin–orbit energy is Fe +0.298, Ni −0.070, Pd +0.025, N −0.001. That splits what two elements cause together equally between them, and would add up to the first part if second order were exact.", "Orbital moments are means over a site's atoms, projected on orthogonalised (Löwdin) atomic orbitals, in second variation, and positive where parallel to the atom's spin.", "The dipolar part is summed over the spin density of the run without spin–orbit coupling. It leaves out each atom's field on itself, taking an atom to be all the points that lie nearest to it. With touching spheres as the atoms, it would be −0.036 meV per magnetic atom, in place of −0.045.", "In its projected form, r²SCAN sees the spin density only along the direction that is being tested, so a tilt of the spins away from that direction has no exchange field. Symmetry lets the spins cant when they lie along some of these directions. The projected form leaves out the energy of that canting, which can exceed the whole anisotropy, and reverse its sign.", "The finest k-mesh has 5,488 points. The directions' energies are summed on it by tetrahedra, which have no smearing but converge more slowly with the k-mesh. The density, the spin and orbital moments and the elements' shares have a Gaussian smearing of 0.1 eV. The PAW data and the cutoff, of 561 eV, are the defaults of the DFT code."]}, "run_times": {"this_property": ["r²SCAN single point (5 atoms, 686 k-points, spin-polarised): 12 s on 4 vCPUs (Intel Xeon).", "NumPy and SciPy, dipolar sum over the spin density: 2 s on 4 vCPUs (Intel Xeon).", "r²SCAN single point with force-theorem magnetic anisotropy, continued from the converged state (5 atoms, 686 k-points, 5,488-point k-mesh for the non-self-consistent bands, spin-polarised): 75 s on 4 vCPUs (Intel Xeon).", "Together these used 5.9 vCPU-minutes."]}}